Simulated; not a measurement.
{"formula": "Ca5Al2", "space_group": "R-3m", "property": "electric field gradients and quadrupole couplings", "method": {"name": "r²SCAN", "program": "dft", "known_error": "In our tests on 74 crystals, 83 quadrupole couplings of various elements lay typically 10% from the measured ones, and within 25% four times in five, though small ones can be far off."}, "notes": ["The gradients are for atoms at rest. Vzz is the tensor's principal value of largest size. A coupling is the size of eQVzz/h, for the isotope's tabulated quadrupole moment Q (Stone, IAEA, INDC(NDS)-0833, 2021). A site's number counts its element's sites in the structure's order."], "caution": "Some of these results are doubtful; see the notes after them.", "values": {"sites": {"Ca1": {"Vzz_1e21_V_per_m2": -0.27, "asymmetry": 0.0, "isotope": "43Ca", "quadrupole_coupling_size_MHz": 0.267, "highest_NQR_line_MHz": 0.057}, "Ca2": {"Vzz_1e21_V_per_m2": -1.72, "asymmetry": 0.0, "isotope": "43Ca", "quadrupole_coupling_size_MHz": 1.69, "highest_NQR_line_MHz": 0.363}, "Ca3": {"Vzz_1e21_V_per_m2": 1.27, "asymmetry": 0.0, "isotope": "43Ca", "quadrupole_coupling_size_MHz": 1.26, "highest_NQR_line_MHz": 0.269}, "Al": {"Vzz_1e21_V_per_m2": 0.12, "asymmetry": 0.0, "Vzz_axis": "along c (towards a neighbouring Ca)", "isotope": "27Al", "quadrupole_coupling_size_MHz": 0.408, "highest_NQR_line_MHz": 0.122}}}, "structure": {"cell": {"a": 5.457, "c": 26.195}, "sites": [["Ca", "3a", 0, 0, 0], ["Ca", "6c", 0, 0, 0.1342], ["Ca", "6c", 0, 0, 0.3902], ["Al", "6c", 0, 0, 0.2588]], "relaxed_in": "r²SCAN", "starting_structure": "a calculated one from the Open Quantum Materials Database"}, "ground_state": {"method": "r²SCAN", "program": "dft", "energy_above_hull_meV_per_atom": 26, "magnetic_order": "none"}, "notes_on_the_results": {"notes": ["At Al, a coarser mesh of k-points changes the gradient by 6%.", "By Löwdin's projections, Al's p orbital along the axis of Vzz holds 1.05 electrons, and the two across it 1.04 each on average. These counts move charge from anions to cations, so they compare only between sites with like neighbours, and to about 0.03 electron. In our tests an imbalance of under 0.2 electron followed the gradient poorly.", "At Ca1, Ca2 and Ca3, a coarser mesh of k-points may change the gradient by up to a quarter, or by 0.04 × 10²¹ V/m² where it is small.", "The remaining notes are on the crystal's structure and ground state.", "The crystal's relaxation began in space group C2/c with 14 atoms in the primitive cell, and ended within 0.03 Å of the higher symmetry of space group R-3m."]}, "run_times": {"this_property": ["r²SCAN single point with electric field gradients (7 atoms, 2,048 k-points): 7 s on 16 vCPUs (AMD EPYC).", "r²SCAN single point with electric field gradients (7 atoms, 864 k-points): 29 s on 4 vCPUs (Intel Xeon).", "r²SCAN single point (7 atoms, 500 k-points): 26 s on 4 vCPUs (Intel Xeon).", "Together these used 5.5 vCPU-minutes."]}}